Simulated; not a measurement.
{"formula": "C14H12CuN4O4", "space_group": "P2_1/c", "property": "refractive index and optical absorption", "method": {"name": "r²SCAN+rVV10 by independent particles, moved to HSE06's gap, without excitons, local fields, phonons or spin–orbit coupling", "program": "dft", "known_error": "We have no test on magnets, and in our tests on 54 other crystals with direct gaps over 1.2 eV, it missed the refractive index measured below the gap by 3% on average."}, "notes": ["In a magnet one shift for all transitions is crude, and those within an ion's own shell, which colour many such crystals, are missing. Local fields would lower the index and the absorption most for light polarised perpendicular to its chains.", "The onsets share the error of HSE06's gap. In our tests on nine magnetic oxides of copper, HSE06's gap was always wider than the measured one, by 1.4 eV on average.", "Coordinates of k are in the reciprocal axes of the conventional cell.", "The remaining notes are on the crystal's structure and ground state.", "r²SCAN binds monovalent Cu in oxides too weakly against divalent Cu and the metal, by about 0.1 eV for each Cu atom in our test against measurement. So it makes Cu₂O unstable against CuO and Cu, though the real one is stable.", "Without a U, the gap in r²SCAN+rVV10 of a compound with moments on an open d shell can be several times too narrow.", "r²SCAN+rVV10 can choose the wrong magnetic order, or give one to a crystal that really has none."], "caution": "The crystal's structure or ground state is in some doubt; see the notes after the results.", "structure": {"cell": {"a": 8, "b": 10.231, "c": 8.489, "beta": 107.49}, "sites": [["Cu", "2a", 0, 0, 0], ["C", "4e", 0.0422, 0.2421, 0.9134], ["C", "4e", 0.2291, 0.5019, 0.2867], ["C", "4e", 0.3206, 0.0026, 0.4769], ["C", "4e", 0.3266, 0.6417, 0.4854], ["C", "4e", 0.384, 0.0369, 0.3478], ["C", "4e", 0.4346, 0.6502, 0.3883], ["C", "4e", 0.4365, 0.5329, 0.1286], ["O", "4e", 0.0525, 0.6457, 0.6567], ["O", "4e", 0.1402, 0.2436, 0.0575], ["N", "4e", 0.1997, 0.5489, 0.4212], ["N", "4e", 0.3696, 0.5618, 0.2615], ["H", "4e", 0.0321, 0.1717, 0.3327], ["H", "4e", 0.1596, 0.0769, 0.7097], ["H", "4e", 0.1808, -0.0004, 0.4579], ["H", "4e", 0.2947, 0.0652, 0.2294], ["H", "4e", 0.3301, 0.6944, 0.596], ["H", "4e", 0.451, 0.2092, 0.103]], "relaxed_in": "r²SCAN+rVV10", "starting_structure": "a measured one from the Crystallography Open Database"}, "values": {"refractive_index_at_long_wavelengths": 1.75, "electronic_permittivity": 3.07, "refractive_index_at_589_nm": 1.79, "refractive_index_at_589_nm_by_polarisation": {"along b": 1.67, "at 42° from a": 1.77, "at 24° from c": 1.92}, "birefringence_at_long_wavelengths": 0.224, "birefringence_at_589_nm": 0.248, "abbe_number": 29, "onset_of_direct_absorption_at_1_per_μm_eV": 4.25, "onset_above_band_gap_eV": 0.32, "onset_of_direct_absorption_at_10_per_μm_eV": 5.35, "direct_absorption_at_589_nm_per_μm": 0, "efficiency_of_an_ideal_solar_cell_0.5_μm_thick_by_direct_absorption_percent": 0.0}, "ground_state": {"method": "r²SCAN+rVV10", "program": "dft", "energy_above_hull_meV_per_atom": 240, "magnetic_order": "ferromagnetic", "kind_of_order_is_decided_in_this_method": false}, "notes_on_the_results": {"notes": ["Every transition is moved up by 1.58 eV, which makes the least direct gap 4.04 eV, as in HSE06. The band gap in HSE06 is 3.93 eV, and without a phonon or the flip of a spin nothing is absorbed between the two.", "The transition across r²SCAN+rVV10's least direct gap, at a point near k = (0.5, 0.33, 0), is forbidden or nearly so: its Kane energy 2|p|²/m is under 0.01 eV. The first transition at that point whose mean Kane energy is 1 eV or more lies 1.49 eV higher.", "Some polarisation reaches 1 per μm at 4.22 eV, and each has done so by 4.41 eV. But they don't all reach it at once until 4.66 eV.", "Up to 11 eV, the mean ε₂, smoothed by 0.1 eV, has 5 peaks, of which the lowest in energy and the most prominent are 0.30 at 4.7 eV, 5.0 at 5.6 eV, 3.6 at 7.0 eV and 2.6 at 7.8 eV.", "The remaining notes are on the crystal's structure and ground state.", "The magnetic order is undecided, since the lowest states are too close to rank with confidence."]}, "run_times": {"this_property": ["HSE06 single point with band energies (70 atoms, 12 k-points, bands at 8 k-points, spin-polarised): 68 s on 32 vCPUs (AMD EPYC).", "r²SCAN+rVV10 single point with independent-particle optics (70 atoms, 60 k-points, 296 bands, k·p interpolation between the k-points, spin-polarised): 2.9 min on 16 vCPUs (AMD EPYC).", "r²SCAN+rVV10 single point with independent-particle optics (70 atoms, 60 k-points, 1 k-point for the optics, 90 empty bands, spin-polarised): 1.9 min on 16 vCPUs (AMD EPYC).", "Together these used 1.9 vCPU-hours."]}}